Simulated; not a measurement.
{"formula": "Au3HfTe4", "space_group": "P-43m", "property": "orbital make-up of the electronic states", "method": {"name": "r²SCAN+rVV10, with Löwdin's projections of the states", "program": "our DFT code", "known_error": "In our tests on 61 crystals, our DFT code and VASP agreed within 0.05 eV on a centre and 1 point on a share nine times in ten, but another choice of orbitals often changes a share by 10 to 60% of itself, and typically moves a centre by 0.1 eV, or by 0.3 for an early metal's d and 0.7 for a metal's p."}, "notes": ["Our DFT code projects the states on free atoms' orbitals, made orthogonal by Löwdin's method, and our own script averages over energy, so counts and shares are approximate.", "A shell's centre is the mean energy of the middle 80% of its filled states, over all its element's atoms, and its marks are the means around their 10% and 90% points. Its count includes its share of the bonds, so a formally empty shell has one too.", "Energies are from the Fermi level, and states are counted down to −12 eV, or −17 for Hf 5d, Te 5s and Te 5p. A shell may have gaps between its marks, so its centre is a mean and needn't be a level. Weight in a distant band can pull a mark far out, and the centre too.", "Densities of states are of both spins, and are converged to about 5%, except beside narrow peaks and in dips. Those at the Fermi level are averaged over about 0.1 eV, so beside a steep edge they take in its tail.", "The rest of the states lies in shells that aren't named, such as most elements' outer s, or in no orbital, as between the atoms. Most metals' empty p shells aren't projected on, so their neighbours' counts and shares take in part of that weight.", "These states are calculated without spin–orbit coupling, which would split Au 5d, Hf 5d and Te 5p."], "values": {"filled_shells": {"Au 5d": {"electrons_per_atom": 9.7, "centre_eV": -4.36, "lower_mark_eV": -5.4, "upper_mark_eV": -2.2}, "Hf 5d": {"electrons_per_atom": 3.1, "centre_eV": -2.53, "lower_mark_eV": null, "upper_mark_eV": -0.5}, "Te 5s": {"electrons_per_atom": 1.9, "centre_eV": -11.22, "lower_mark_eV": -12.0, "upper_mark_eV": -5.7}, "Te 5p": {"electrons_per_atom": 4.3, "centre_eV": -2.87, "lower_mark_eV": -5.5, "upper_mark_eV": -0.5}}, "states_at_the_fermi_level_per_eV_per_atom": 0.44, "mean_states_per_eV_per_atom_in_ranges_from_the_fermi_level": {"−1.5 to 0 eV": 0.7, "−0.3 to 0 eV": 0.85, "0 to 0.3 eV": 0.3, "0 to 1.5 eV": 0.083}, "shares_at_the_fermi_level_percent": {"Te 5p": 59, "Au 5d": 21, "Hf 5d": 15, "Te 5s": 1, "the rest": 5}, "states_at_the_fermi_level_per_eV_per_atom_of_its_element": {"Au 5d": 0.25, "Hf 5d": 0.52, "Te 5s": 0.006, "Te 5p": 0.51}}, "structure": {"cell": {"a": 6.151}, "sites": [["Au", "3c", 0, 0.5, 0.5], ["Hf", "1b", 0.5, 0.5, 0.5], ["Te", "4e", 0.2335, 0.2335, 0.2335]], "relaxed_in": "r²SCAN+rVV10", "starting_structure": "a calculated one from the Alexandria database"}, "ground_state": {"method": "r²SCAN+rVV10", "program": "our DFT code", "energy_above_hull_meV_per_atom": 63, "magnetic_order": "none"}, "notes_on_the_results": {"notes": ["Part of Hf 5d lies far down, among the s bands, which pull its lower mark down to −7.6 eV, so that isn't given as a value.", "Within 1.5 eV of the Fermi level the density of states, per eV and atom and averaged over about 0.1 eV, is highest (1.15) at the lower end of that range. Within 1.5 eV of the Fermi level it is lowest (0.000) at +1.15 eV."]}, "run_times": {"this_property": ["Our DFT code, r²SCAN+rVV10 single point with density of states (8 atoms, 6×6×6 k-mesh, 11×11×11 k-mesh for the density of states): 64 s on 4 vCPUs (AMD EPYC)."]}}